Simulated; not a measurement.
{"formula": "La3BiO4Se3", "space_group": "Amm2", "property": "piezoelectric response", "method": {"name": "r²SCAN, from the Berry phases and stresses of strained cells, the Born charges and the vibrations at Γ, at 0 K", "program": "dft", "known_error": "In our tests of r²SCAN on three crystals like wurtzite, d₃₃ was 2 to 20% from the measured one, and a soft crystal's coefficients, or those whose electrons' and atoms' parts largely cancel, can be much further off."}, "notes": ["The coefficients are the independent ones of one domain, in Voigt's notation, with x along a and y in the plane of a and b. e is for a held strain, and d for a free crystal. Both change sign in the inverted crystal.", "The values leave out spin–orbit coupling.", "The remaining notes are on the crystal's structure and ground state.", "Without spin–orbit coupling, the gap in r²SCAN of a compound of Pb, Bi or Po can be far wider than the real one, as it is in PbTe and Bi₂Te₃.", "With spin–orbit coupling a gap in r²SCAN is usually too narrow, so it needn't be nearer the real one than the gap without."], "structure": {"cell": {"a": 8.495, "b": 4.069, "c": 13.265}, "sites": [["La", "2a", 0, 0, 0], ["La", "4c", 0.2378, 0, 0.3121], ["Bi", "2b", 0.5, 0, 0.9776], ["O", "2a", 0, 0, 0.4127], ["O", "2b", 0.5, 0, 0.3862], ["O", "4c", 0.2494, 0, 0.9084], ["Se", "2a", 0, 0, 0.6892], ["Se", "4c", 0.3534, 0, 0.6407]], "relaxed_in": "r²SCAN", "starting_structure": "a calculated one, made by putting other elements into a structure from the Materials Project or the Crystallography Open Database and relaxing it with the learned potential PET-OMat"}, "values": {"largest_longitudinal_e_C_per_m2": null, "largest_longitudinal_d_pC_per_N": null, "largest_shear_d_pC_per_N": null, "size_of_hydrostatic_d_pC_per_N": null, "largest_longitudinal_g_mV_m_per_N": null, "largest_thickness_coupling_k2_percent": null, "largest_shear_thickness_coupling_k2_percent": null, "largest_clamped_film_e31f_C_per_m2": null, "largest_harvesting_figure_GPa": null, "e_C_per_m2": null, "d_pC_per_N": null}, "ground_state": {"method": "r²SCAN", "program": "dft", "energy_above_hull_meV_per_atom": 25, "magnetic_order": "none"}, "notes_on_the_results": {"notes": ["No reliable coefficients were found. With the atoms free, the lowest eigenvalue of the elastic constants, which counts a shear's constant twice, is −41.3 GPa, and still −23.6 GPa with the vibrations and strains stiffened by their likely error, so in this method the structure is mechanically unstable. The lowest eigenvalue belongs to the strain ε₅, with x along a and y in the plane of a and b. What the strained cells gave in r²SCAN follows. Those numbers are for a cell that is held in this shape, and don't count as results. Elastic constants, with the atoms free and no field: C₁₁ = 143, C₁₂ = 51.3, C₁₃ = 47.6, C₂₂ = 168, C₂₃ = 62.6, C₃₃ = 120, C₄₄ = 38.6, C₅₅ = −20.6 and C₆₆ = 42.2 GPa. Piezoelectric stress coefficients, with x along a and y in the plane of a and b: e₁₅ = −3.65, e₂₄ = −2.03, e₃₁ = −0.17, e₃₂ = 0.07 and e₃₃ = −0.37 C/m²."]}, "run_times": {"this_property": ["r²SCAN DFPT Γ-point phonons, permittivity and Born charges with their ground state (11 atoms, 80 k-points, 300-point k-mesh for the density and further k-points of its own for the field's response): 2.2 min on 16 vCPUs (AMD EPYC).", "r²SCAN DFPT Γ-point phonons with their ground state (11 atoms, 288 k-points): 94 s on 16 vCPUs (AMD EPYC).", "r²SCAN single point with Berry-phase polarisation (11 atoms, 256 k-points): 36 s on 4 vCPUs (AMD EPYC).", "r²SCAN single point with Berry-phase polarisation, 6 runs (11 atoms, 256 k-points): 12 to 20 s each on 16 vCPUs (AMD EPYC), summing to 98 s.", "Together these used 90 vCPU-minutes."]}}